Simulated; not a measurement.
{"step": "RuOF* → RuF* + O*", "face": "Ru(0001)", "about": "Part of a network of reactions for the thermal atomic layer deposition of Ru on itself. The slab was cut from the crystal at rev-vdW-DF2's lattice (a = 2.711, c = 4.276 Å), and is 6.4 Å thick, with its lowest 50% of atoms held. In rev-vdW-DF2's tests of this slab with Cl, CO and an adatom, a finer k-mesh than the energies' moved an energy of adsorption by up to 0.01 eV (0.5%), a wider cell (where the site was the same) by 0.01 eV (0.6%), and more held layers by 0.07 eV (3.3%), where the percentages are of those energies' mean size.", "method": "Plane-wave PAW DFT in our DFT code. rev-vdW-DF2 made the structures and vibrations, from starts that learned potentials proposed, and r²SCAN+rVV10, optB88-vdW and RPBE are single points on those structures. optB88-vdW is close kin to rev-vdW-DF2, so their agreement shows little, and RPBE has no dispersion, so it binds large fragments too weakly. A star marks what is adsorbed. Each fragment is alone in its cell on a clean face, where a film that grows is crowded and rough. Energies are electronic, with no zero-point energy unless they say so. The slab is Ru64, with its lowest 32 atoms held, in a cell of 1.02 nm² by 22.5 Å, with a dipole correction. Its k-mesh is 2×2 shifted for structures and 3×3 shifted for energies, which are extrapolated from a Gaussian smearing of 0.2 eV. Each energy had a search for lower electronic states. rev-vdW-DF2's also tested for a magnet, and the other methods have spin only where it found one. Wavenumbers are with the slab held still, so by the reduced mass the stretch of a bond to one of its atoms is too low, by up to about half where that atom is much the lighter. Reactants and products are each at their lowest found, and apart, from runs that aren't among those timed here. Atoms count as bonded within 1.22 times the sum of their covalent radii plus 0.1 Å, and hollows of different stacking aren't told apart.", "search": "The learned potential PET-MAD began 18 scans and 40 guesses with the bonds half made, and refined the lowest, which it also tried at 24 other places. Another learned potential climbed from 32 copies of the lowest tops. DFT tried 1 of the lowest paths, and a lower one may exist. Moves between sites and conformers are taken to be faster than the step. One calculator jumped between all these structures, which is the likely cause of any warning on its trajectory's energy.", "known_errors": ["Against 15 barriers of small molecules on Ru, Rh, Ir and NiAl, derived from measurements (three are those of functionals that match molecular beams, one of them RPBE), the mean absolute error was 0.41 eV (46% of the mean size) in rev-vdW-DF2, 0.50 (55%) in r²SCAN+rVV10, 0.35 (39%) in optB88-vdW and 0.16 (18%) in RPBE. On average rev-vdW-DF2 put the 7 from the gas 0.56 eV (77%) too low, the 5 splittings on the surface 0.29 eV (31%) too low and the 3 recombinations 0.28 eV (22%) too high. In rev-vdW-DF2, 29 differences between them of over 0.2 eV (0.87 on average) were 58% off, and 86% had the right sign. So rev-vdW-DF2 missed our pass mark (0.2 eV and 25%, with differences under 50% off and 85% right in sign). RPBE met it. Trends between faces are barely tested. No measured case had a halogen, a precursor or a large ligand, or was on Mo or a silicide.", "In all 26 whole reactions that were checked against tabulated enthalpies (of metal halides, carbonyls and RuO₄), all four methods put the way from the gaseous precursor to the film too far uphill, by a mean 1.6 to 1.9 eV a molecule (47% to 57% of the mean size). Their spread doesn't show this error, and how it's shared among the steps is unknown.", "A random 162 steps were searched again on PET-MAD alone, about three times as hard and from another seed. In rev-vdW-DF2 its top was over 0.1 eV lower (about 14% of a typical barrier) in 24, and that much higher in 11. Only 10 of the lower ones were converged saddles that lead to the products, and those were at most 0.5 eV lower.", "As a test of the program alone, VASP made r²SCAN+rVV10 single points on the same structures for 1099 steps of smaller fragments without spin. Its barriers differed from our DFT code's by a mean 0.004 eV (0.6% of their mean size), and by at most 0.03."], "outcome": "The top is a saddle that was converged on DFT's forces, with a negative curvature along its mode. DFT relaxations from its two sides gave the structures before and after it. Those could stop at 0.05 eV/Å, so either may be a shelf and no true minimum.", "top_above_the_reactants_eV": {"rev-vdW-DF2": 0.25, "r²SCAN+rVV10": 0.28, "optB88-vdW": 0.26, "RPBE": 0.32, "range": "0.07 eV, 25% of their mean size (0.03 eV without RPBE)"}, "reaction_energy_eV": {"rev-vdW-DF2": -0.8, "r²SCAN+rVV10": -0.9, "optB88-vdW": -0.78, "RPBE": -0.69, "range": "0.21 eV, 26% of their mean size (0.12 eV without RPBE)", "signs": "agree"}, "rates": {"about": "By transition-state theory, at kT/h over the highest in free energy of the top and the two sides, with no tunnelling, diffusion or count of equivalent paths. Where two fragments meet, a constant is per site, and is to be multiplied by both coverages. The adsorbate's atoms vibrate harmonically on a rigid slab, with imaginary modes and those under 50 cm⁻¹ raised to that, which understates the entropy of what is loosely bound.", "°C": [200, 300, 400], "forward": {"rev-vdW-DF2_zero_point_change_to_the_top_eV": -0.02, "rev-vdW-DF2_prefactor_over_the_top_at_300_°C_per_s": "4.9e+12", "log10_rate_constant_per_s": {"rev-vdW-DF2": [10.3, 10.7, 11.0], "r²SCAN+rVV10": [10.0, 10.5, 10.8], "optB88-vdW": [10.2, 10.6, 11.0], "RPBE": [9.5, 10.1, 10.5], "range": [0.8, 0.6, 0.5], "range_without_RPBE": [0.3, 0.2, 0.2]}}, "backward": {"rev-vdW-DF2_zero_point_change_to_the_top_eV": -0.03, "rev-vdW-DF2_prefactor_over_the_top_at_300_°C_per_s": "7.2e+12", "log10_rate_constant_per_s": {"rev-vdW-DF2": [1.9, 3.9, 5.2], "r²SCAN+rVV10": [0.6, 2.8, 4.3], "optB88-vdW": [2.0, 4.0, 5.3], "RPBE": [2.3, 4.2, 5.5], "range": [1.7, 1.4, 1.2], "range_without_RPBE": [1.4, 1.2, 1.0]}}}, "in_rev-vdW-DF2": {"apart": {"RuOF*": "Ru to 3 Ru; O to 1 Ru", "RuF*": "Ru to 3 Ru", "O*": "O to 3 Ru"}, "along_the_path": {"before": {"eV_against_the_top_on_the_structures_mesh": -0.25, "parting_Ru1–O3_Å": 1.94, "bonded": "Ru to 3 Ru; O to 2 Ru"}, "top": {"eV_against_the_top_on_the_structures_mesh": 0.0, "parting_Ru1–O3_Å": 2.31, "bonded": "Ru to 3 Ru; O to 2 Ru"}, "after": {"eV_against_the_top_on_the_structures_mesh": -0.57, "parting_Ru1–O3_Å": 3.15, "bonded": "Ru to 3 Ru; O to 3 Ru"}}, "at_the_top": {"bonds_to_the_slab_Å": {"Ru1–Ru(s)": [2.33, 2.42, 2.49], "O3–Ru(s)": [1.99, 2.02]}, "own_bonds_Å": {"Ru1–F2": 1.88, "Ru1–O3": 2.31}, "bader_charge_e": -0.79, "bader_charges_e": {"Ru1": 0.61, "F2": -0.57, "O3": -0.84}, "work_function_eV": {"clean": 5.3, "with_it": 5.94}, "d_band_centre_of_the_bonded_atoms_when_clean_eV": -1.46, "largest_move_of_a_slab_atom_Å": 0.15, "wavenumbers_cm-1": "226i 70 72 140 153 195 322 493 609", "structure_Å": "Ru1 0.00 0.00 1.80; F2 0.28 0.13 3.65; O3 -1.10 -2.00 1.50; Ru(s) -1.61 -0.74 0.04; Ru(s) 1.31 -0.78 0.04; Ru(s) -0.18 1.70 0.08; Ru(s) -0.15 -3.08 0.08"}}, "run_times": ["a search for a fragment's poses with the learned potential PET-MAD (67 atoms): 447 s on 16 vCPUs (AMD EPYC).", "a search for a step's saddles with the learned potential PET-MAD (67 atoms): 845 s on 16 vCPUs (AMD EPYC).", "rev-vdW-DF2 search for a saddle and its ends in our DFT code, with the learned potential PET-MAD choosing the steps (67 atoms): 460 s on 16 vCPUs (AMD EPYC).", "rev-vdW-DF2 relaxation of a slab in our DFT code (64 atoms): 29 s on 16 vCPUs (AMD EPYC).", "rev-vdW-DF2 single point on a slab in our DFT code, with a search for lower electronic states, 3 runs (64 to 67 atoms): 16 to 310 s each on 16 vCPUs (AMD EPYC).", "r²SCAN+rVV10 single point on a slab in our DFT code, with a search for lower electronic states, 2 runs (64 to 67 atoms): 130 to 189 s each on 16 vCPUs (AMD EPYC).", "optB88-vdW single point on a slab in our DFT code, with a search for lower electronic states, 2 runs (64 to 67 atoms): 32 to 60 s each on 16 vCPUs (AMD EPYC).", "RPBE single point on a slab in our DFT code, with a search for lower electronic states, 2 runs (64 to 67 atoms): 24 to 51 s each on 16 vCPUs (AMD EPYC).", "searches for saddles and their ends with a learned potential, and not DFT (67 atoms): 17 s on one shared H100.", "rev-vdW-DF2 force constants of an adsorbate by finite differences in our DFT code (67 atoms): 329 s on 16 vCPUs (AMD EPYC)."]}